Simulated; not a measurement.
{"formula": "CPO2NF2", "space_group": "I-4", "property": "refractive index and optical absorption", "method": {"name": "r²SCAN+rVV10 by independent particles, moved to HSE06's gap, without excitons, local fields, phonons or spin–orbit coupling", "program": "dft", "known_error": "In our tests on three crystals of molecules or rare-gas atoms the refractive index was 6 to 9% too high, partly because their relaxed cells are denser than the measured ones."}, "notes": ["Local fields, which are strong in a molecule or a molecular ion, would lower the index most along its bonds, and can halve the birefringence, though they hardly changed a carbonate's.", "The onsets rest on HSE06's gap, which is too narrow in such crystals, and leave out excitons, which lower a real edge and so take back much of that error, or reverse it. In our two tests, that gap lay 0.3 and 0.4 eV above the measured edge of absorption.", "Coordinates of k are in the reciprocal axes of the conventional cell.", "The remaining notes are on the crystal's structure and ground state.", "In a crystal of molecules, the gap in r²SCAN+rVV10 was typically 35 to 45% narrower than by G₀W₀ in our tests."], "values": {"refractive_index_at_long_wavelengths": 1.53, "electronic_permittivity": 2.33, "refractive_index_at_589_nm": 1.54, "refractive_index_at_589_nm_by_polarisation": {"across c": 1.6, "along c": 1.41}, "birefringence_at_long_wavelengths": 0.183, "birefringence_at_589_nm": 0.193, "abbe_number": 60, "onset_of_direct_absorption_at_1_per_μm_eV": 7.85, "onset_above_band_gap_eV": 0.02, "onset_of_direct_absorption_at_10_per_μm_eV": 7.99, "direct_absorption_at_589_nm_per_μm": 0, "efficiency_of_an_ideal_solar_cell_0.5_μm_thick_by_direct_absorption_percent": 0.0}, "structure": {"cell": {"a": 12.607, "c": 4.859}, "sites": [["C", "8g", 0.1026, 0.1394, 0.2441], ["P", "8g", 0.1643, 0.3359, 0.2692], ["O", "8g", 0.0483, 0.8896, 0.7557], ["O", "8g", 0.1752, 0.777, 0.2876], ["N", "8g", 0.086, 0.2346, 0.2384], ["F", "8g", 0.0817, 0.6074, 0.4111], ["F", "8g", 0.1181, 0.6396, 0.9455]], "relaxed_in": "r²SCAN+rVV10", "starting_structure": "a measured one from the Crystallography Open Database"}, "ground_state": {"method": "r²SCAN+rVV10", "program": "dft", "energy_above_hull_meV_per_atom": 102, "magnetic_order": "none"}, "notes_on_the_results": {"notes": ["Every transition is moved up by 1.23 eV, which makes the least direct gap 7.85 eV, as in HSE06. That is also its band gap, to within 0.02 eV.", "The transition across r²SCAN+rVV10's least direct gap, at the zone-boundary point k = (1, 0, 0), is forbidden or nearly so: its Kane energy 2|p|²/m is under 0.01 eV. The first transition at that point whose mean Kane energy is 1 eV or more lies 0.26 eV higher.", "Some polarisation reaches 1 per μm at 7.85 eV, and at 7.98 eV all of them do, a spread of 0.13 eV. By axis, it is first reached at 7.85 eV across c and 7.98 eV along c.", "Up to 15 eV, the mean ε₂, smoothed by 0.1 eV, has 6 peaks, of which the lowest in energy and the most prominent are 2.6 at 8.2 eV, 4.1 at 9.0 eV, 1.3 at 11.0 eV and 2.1 at 12.4 eV.", "The remaining notes are on the crystal's structure and ground state.", "Its volume ends 8% smaller than in the measured structure from which it began. The calculation leaves out thermal and zero-point expansion."]}, "run_times": {"this_property": ["HSE06 single point with band energies (28 atoms, 24 k-points, bands at 2 k-points): 38 s on 16 vCPUs (Intel Xeon).", "r²SCAN+rVV10 single point with independent-particle optics (28 atoms, 48 k-points, 12-point k-mesh for the optics, 175 bands, k·p interpolation between the k-points): 88 s on 4 vCPUs (AMD EPYC).", "r²SCAN+rVV10 single point with independent-particle optics (28 atoms, 48 k-points, 1 k-point for the optics, 62 empty bands): 25 s on 16 vCPUs (Intel Xeon).", "Together these used 23 vCPU-minutes."]}}